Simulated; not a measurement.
{"formula": "Au2InGaSe4", "space_group": "I-4", "property": "Mössbauer parameters", "of": {"nucleus": "197Au"}, "method": {"name": "r²SCAN+rVV10", "program": "dft", "known_error": "Those of linear gold(I) were 11 to 38% too small, and those of square-planar gold(III) up to 1.9 mm/s off, most of all where the measured one is near zero."}, "notes": ["Spin–orbit coupling is left out, which can move the gradients at and beside Au and In. In our tests it moved some heavy elements' by next to nothing, and Bi's in Bi₂Se₃ by over half.", "The line was fitted to shifts from −1.47 to +2.45 mm/s, so one outside that range may be further off."], "caution": "The crystal's structure or ground state is in some doubt; see the notes after the results.", "values": {"sites": {"Au1": {"isomer_shift_mm_per_s": null, "quadrupole_splitting_mm_per_s": 0.07, "Vzz_1e21_V_per_m2": 0.65, "asymmetry": 0, "Vzz_axis": "along c"}, "Au2": {"isomer_shift_mm_per_s": null, "quadrupole_splitting_mm_per_s": 0.89, "Vzz_1e21_V_per_m2": 8.39, "asymmetry": 0, "Vzz_axis": "along c"}}}, "structure": {"cell": {"a": 5.954, "c": 11.577}, "sites": [["Au", "2a", 0, 0, 0], ["Au", "2c", 0, 0.5, 0.25], ["In", "2b", 0, 0, 0.5], ["Ga", "2d", 0, 0.5, 0.75], ["Se", "8g", 0.2359, 0.2607, 0.8687]], "relaxed_in": "r²SCAN+rVV10", "starting_structure": "a calculated one from the Alexandria database"}, "ground_state": {"method": "r²SCAN+rVV10", "program": "dft", "energy_above_hull_meV_per_atom": 114, "magnetic_order": "none"}, "notes_on_the_results": {"notes": ["The parameters are for atoms at rest. Velocities are for the γ ray of 77.3 keV. The splitting has the sign of eQVzz, for the ground level's tabulated quadrupole moment Q of +547 mb (Stone, IAEA, INDC(NDS)-0833, 2021). A site's number counts its element's sites in the structure's order.", "At Au1 the isomer shift comes out as −2.18 mm/s.", "At Au2 the isomer shift comes out as −2.24 mm/s.", "By Löwdin's projections in the DFT code, Au1's d orbitals hold 9.80 electrons, and dxy + dx²−y² − (dxz + dyz)/2 − dz² is +0.01, with z along the axis of Vzz; Au2's d orbitals hold 9.81 electrons, and dxy + dx²−y² − (dxz + dyz)/2 − dz² is 0.00, with z along the axis of Vzz. These counts move charge from anions to cations, so they compare only between sites with like neighbours, and to about 0.03 electron. A positive imbalance makes Vzz more positive, but uneven p orbitals, which aren't counted, often outweigh it.", "The isomer shift is against a source in Pt, from the density at the nucleus by a straight line that is fitted to the measured shifts of 12 sites. It misses those by nearly a fifth of their range, so the shift isn't given as a value.", "The remaining notes are on the crystal's structure and ground state.", "The ground state's bands, in r²SCAN+rVV10, touch or overlap only slightly, and that functional can close a real gap."]}, "run_times": {"this_property": ["r²SCAN+rVV10 single point with electric field gradients (8 atoms, 2,000 k-points): 2.4 min on 4 vCPUs (Intel Xeon).", "r²SCAN+rVV10 single point with electric field gradients on a coarser k-mesh as a check (8 atoms, 972 k-points): 86 s on 4 vCPUs (Intel Xeon).", "r²SCAN+rVV10 single point (8 atoms, 200 k-points): 38 s on 4 vCPUs (AMD EPYC).", "Together these used 18 vCPU-minutes."]}}